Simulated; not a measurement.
{"formula": "NaMgSbSe3", "space_group": "P2_1/m", "property": "Bader charges", "method": {"name": "r²SCAN+rVV10, with Bader's analysis of the density", "program": "our DFT code", "known_error": "In our tests on over 100 crystals, our DFT code's and VASP's mean charges of an element differed by 0.01 e in the median, and by about 0.3 e at most, in perchlorates, where our DFT code's match a calculation with all the electrons."}, "notes": ["Sites are numbered by element in the order of the structure's list, and are given only where an element's atoms differ by 0.05 e or more.", "A Bader charge is not an oxidation state: in a salt it's usually smaller, and in an alloy it also counts how the atoms share the space.", "Our own script averages the atoms' charges, and gives any maximum of the density on a bond between two like atoms of a non-metal or metalloid to those atoms.", "The values leave out spin–orbit coupling.", "The remaining notes are on the crystal's structure and ground state.", "The gap in r²SCAN+rVV10 is typically 20 to 30% too narrow, by our tests.", "With spin–orbit coupling a gap in r²SCAN+rVV10 is usually too narrow, so it needn't be nearer the real one than the gap without."], "caution": "The crystal's structure or ground state is in some doubt; see the notes after the results.", "structure": {"cell": {"a": 7.089, "b": 4.007, "c": 9.969, "beta": 90.8}, "sites": [["Na", "2e", 0.0821, 0.25, 0.1815], ["Mg", "2e", 0.742, 0.25, 0.4953], ["Sb", "2e", 0.4037, 0.25, 0.8276], ["Se", "2e", 0.4175, 0.25, 0.3471], ["Se", "2e", 0.7453, 0.25, 1.0094], ["Se", "2e", 1.1004, 0.25, 0.646]], "relaxed_in": "r²SCAN+rVV10", "starting_structure": "a calculated one from the Alexandria database"}, "values": {"mean_charges_e": {"Na": 0.85, "Mg": 1.67, "Sb": 1.07, "Se": -1.2}, "charges_of_unlike_sites_e": {"Se1": -1.31, "Se2": -0.93, "Se3": -1.35}, "mean_basin_volumes_Å3": {"Na": 9.3, "Mg": 6.4, "Sb": 21.8, "Se": 34.7}}, "ground_state": {"method": "r²SCAN+rVV10", "program": "our DFT code", "energy_above_hull_meV_per_atom": 34, "magnetic_order": "none"}, "notes_on_the_results": {"notes": ["The remaining notes are on the crystal's structure and ground state.", "The crystal's relaxation moved far from the starting structure."]}, "run_times": {"this_property": ["Our DFT code, r²SCAN+rVV10 single point with Bader charges (12 atoms, 144 k-points): 6 s on 16 vCPUs (AMD EPYC)."]}}